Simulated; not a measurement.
{"formula": "TiIrS4", "space_group": "P2/m", "property": "relaxed structure and formation energy", "method": {"name": "r²SCAN+rVV10", "program": "dft", "known_error": "On layered crystals in our tests, it missed measured formation enthalpies by 0.08 eV per atom and volumes by 1.9% on average. Its competing phases and elements may have used any of our builds. Put on one zero, their energies agreed within 0.13 meV per atom in nine of ten, but about one magnetic run in fifty ended in another state."}, "notes": ["The values with spin–orbit coupling rest on a further run, with no atom moved. All the others leave it out.", "The hull is built from a list of measured and predicted phases of these elements, in the same method. Most of those were relaxed by a learned potential and then loosely by DFT, which in a few left the potential's cell as it was.", "In our tests the cohesive energies of 22 transition metals missed by 0.4 eV per atom on average, and a compound carries its elements' errors in proportion.", "The states at the Fermi level are averaged over about 0.1 eV.", "A label such as S1 counts that element's sites, in the structure's order.", "Our list of phases has no other structure of this formula, so none was compared."], "values": {"formation_energy_eV_per_atom": -0.906, "energy_above_hull_meV_per_atom": 117, "cohesive_energy_eV_per_atom": 5.04, "band_gap_eV": 0.0, "states_at_fermi_level_per_eV_per_atom": 0.58, "unenhanced_sommerfeld_coefficient_mJ_per_K2_per_mol_of_atoms": 1.38, "density_g_per_cm3": 5.6, "volume_Å3_per_atom": 18.2, "magnetic_order": "none", "formation_energy_with_spin_orbit_eV_per_atom": -0.911, "band_gap_with_spin_orbit_eV": 0.0, "states_at_fermi_level_with_spin_orbit_per_eV_per_atom": 0.61, "dimensions_of_bonding": 2, "is_polar": false, "nearest_neighbours_Å": {"Ir–S": 2.38, "Ti–S": 2.4}, "neighbours": {"Ti": "6 S (2 at 2.40 and 4 at 2.42 Å) [TiS₆ octahedron]", "Ir": "6 S (4 at 2.38 and 2 at 2.39 Å) [IrS₆ octahedron, angles 86 to 94°]", "S1": "2 Ir at 2.38 Å and 1 Ti at 2.40 Å", "S2": "1 Ir at 2.39 Å and 2 Ti at 2.42 Å"}, "shortest_distances_of_other_pairs_Å": {"Ti–Ir": 3.3, "Ti–Ti": 3.48, "Ir–Ir": 3.48}, "lowest_mixture_of_other_formulas": [{"formula": "IrS2", "space_group": "Pnma", "share_of_atoms": 0.5, "formation_energy_eV_per_atom": -0.531, "structure_is_from": "the Materials Project"}, {"formula": "TiS2", "space_group": "P-3m1", "share_of_atoms": 0.5, "formation_energy_eV_per_atom": -1.515, "structure_is_from": "the Materials Project"}], "energy_above_that_mixture_meV_per_atom": 117}, "structure": {"cell": {"a": 5.61, "b": 3.476, "c": 5.603, "beta": 91.87}, "sites": [["Ti", "1a", 0, 0, 0], ["Ir", "1e", 0.5, 0.5, 0], ["S", "2m", 0.3417, 0, 0.7529], ["S", "2n", 0.1665, 0.5, 0.2561]], "relaxed_in": "r²SCAN+rVV10", "before_relaxation": {"source": "a calculated one from the Alexandria database", "space_group": "P2/m", "cell": {"a": 5.566, "b": 3.485, "c": 6.293, "beta": 92.68}, "sites": [["Ti", "1a", 0, 0, 0], ["Ir", "1e", 0.5, 0.5, 0], ["S", "2m", 0.3393, 0, 0.775], ["S", "2n", 0.1689, 0.5, 0.2328]]}}, "notes_on_the_results": {"notes": ["DFT reaches this structure both by itself and after a learned potential has taken the relaxation's first steps. No distortion of lower symmetry was looked for, except any that an order of spins or orbitals brings, so the crystal may be unstable against one.", "Through its 6 S, Ti shares edges with 2 Ti and 4 Ir. Through its 6 S, Ir shares edges with 4 Ti and 2 Ir.", "The strongest bonds, judged by their lengths, form layers, and the shortest contact between those is S–S at 3.36 Å.", "The formation energy is relative to ω-Ti (lower in r²SCAN+rVV10 than its usual form), fcc Ir and orthorhombic S₈.", "No lower state came from starting with parallel or opposed spins. The first, coarse run had moments, which died in the relaxation."]}, "run_times": {"relaxation_and_ground_state": ["The learned potential PET-MAD, first guess at the structure, which DFT may not use (6 atoms): 14 s on 4 vCPUs (Intel Xeon).", "r²SCAN+rVV10 single point, 10 runs (6 atoms): from 7 s (294 k-points, light settings) to 26 s (294 k-points, spin-polarised, light settings) on 4 vCPUs (Intel Xeon), summing to 2.1 min.", "r²SCAN+rVV10 single point, 4 runs (12 atoms, spin-polarised, light settings): from 7 s (180 k-points) to 26 s (150 k-points) on 16 vCPUs (Intel Xeon), summing to 61 s.", "r²SCAN+rVV10 relaxation, 5 runs (6 atoms): from 19 s to 31 s (both of those: 350 k-points, spin-polarised, 8 steps) on 16 vCPUs (Intel Xeon), summing to 2.1 min.", "r²SCAN+rVV10 relaxation (6 atoms, 128 k-points, 6 steps): 28 s on 4 vCPUs (Intel Xeon).", "r²SCAN+rVV10 single point with band energies (6 atoms, 400 k-points, bands at 542 k-points): 17 s on 16 vCPUs (Intel Xeon).", "r²SCAN+rVV10 single point with density of states (6 atoms, 180 k-points, 1,440-point k-mesh for the density of states): 10 s on 16 vCPUs (Intel Xeon).", "r²SCAN+rVV10+SOC single point with density of states (6 atoms, 180 k-points, 1,440-point k-mesh for the density of states): 30 s on 16 vCPUs (Intel Xeon).", "Together these used 76 vCPU-minutes."]}}